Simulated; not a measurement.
{"formula": "SnGe2Se3", "space_group": "P3m1", "property": "lattice thermal conductivity", "of": {"temperature_K": 600}, "method": {"name": "the phonons' Boltzmann equation with three-phonon, four-phonon and isotope scattering, and wave-like tunnelling between branches, on forces from r²SCAN+rVV10", "program": "The DFT code, phono3py 4.13 and FourPhonon 1.3, with our own scripts for the force constants", "known_error": "In our tests near 300 K, some in PBEsol, crystals that were too anharmonic for this method or had imaginary modes came out at 0.3 to 4 times the measured value."}, "notes": ["Sn and Ge are ordered here on sites with like surroundings, over which a real sample may mix them at random. The conductivity is the ordered model's. Scattering by disorder is left out, so the disordered alloy's may be several times lower, above all where it mixes unlike masses.", "An element's sites are numbered in the order in which the structure lists them.", "Wavevectors q are in the reciprocal axes of the conventional cell.", "The values leave out spin–orbit coupling."], "caution": "Some of these results are doubtful; see the notes after them.", "values": {"conductivity_W_per_m_K": null}, "structure": {"cell": {"a": 4.005, "c": 10.487}, "sites": [["Sn", "1a", 0, 0, 0], ["Ge", "1b", "1/3", "2/3", 0.3425], ["Ge", "1c", "2/3", "1/3", 0.659], ["Se", "1a", 0, 0, 0.5326], ["Se", "1b", "1/3", "2/3", 0.8497], ["Se", "1c", "2/3", "1/3", 0.2155]], "relaxed_in": "r²SCAN+rVV10", "starting_structure": "a calculated one from the Open Quantum Materials Database"}, "ground_state": {"method": "r²SCAN+rVV10", "program": "dft", "energy_above_hull_meV_per_atom": 63, "magnetic_order": "none"}, "notes_on_the_results": {"notes": ["The conductivity isn't settled, since in displacements as large as thermal motion's at 600 K the cubic forces are 31.4% of the harmonic ones, and we trust force constants of the lattice at rest only up to 30%. The fitted force constants give no imaginary phonon.", "Its phonons' widths are on average 11.6% of their frequencies, where we trust this perturbation theory only up to 8%. The solution itself came to 0.84 W/(m K), as a mean over directions. That and the figures below may be far off, and count as no values. In our tests, crystals that were too anharmonic mostly came out at 0.4 to 0.9 times their measured conductivities, but CuI at 4 times. The force constants were fitted to the forces in 186 randomly displaced supercells, with Born charges found by perturbation theory with r²SCAN.", "By direction, the solution came to 0.94 W/(m K) in the plane of a and b, and 0.65 along c.", "The heat capacity is 1.69 MJ/(m³ K). In displacements as large as classical thermal motion's, the cubic forces are 31% of the harmonic ones. The strongest bonds set that figure, which says little of a loosely held atom. Over all the modes, most of which carry little heat, the phonons' widths are on average 11.6% of their frequencies. Four-phonon collisions make 19% of the scattering of those that carry the heat.", "Half of the heat is carried by phonons below 50 cm⁻¹, and nine tenths below 132, in a spectrum that reaches 201. Half is carried by free paths of over 2.4 nm, in modes that hold 2.9% of the heat capacity. Half is carried by phonons that are faster than 1.7 km/s, and half by those that live longer than 1.3 ps. These medians follow whichever modes still carry the heat, so more scattering can raise them.", "By frequency, in steps of 20 cm⁻¹ from zero, the shares of the heat are 16, 25, 19, 15, 7, 4, 7 and 4%, with 3% above 160. By branch, counted from the lowest at each wavevector, the first 6 carry 19, 20, 17, 6, 5 and 4%, and the other 12 together 29%.", "These are the 8 modes with the largest shares of the heat on this mesh of 2,023 wavevectors, each with its number of equivalent wavevectors, its frequency, speed and lifetime, and their joint share: branch 3 at q = (1/17, 0, 0), ×6, 23 cm⁻¹, 4.3 km/s, 5.8 ps, 3.4%; branch 2 at q = (1/17, 0, 0), ×6, 13 cm⁻¹, 2.9 km/s, 12 ps, 3.2%; branch 1 at q = (1/17, 0, 0), ×6, 13 cm⁻¹, 2.5 km/s, 16 ps, 3.0%; branch 3 at q = (0, 1/17, 1/7), ×6, 27 cm⁻¹, 3.5 km/s, 7.2 ps, 2.3%; branch 1 at q = (0, 1/17, 1/7), ×6, 14 cm⁻¹, 2.9 km/s, 8.9 ps, 1.9%; branch 3 at q = (0, 0, 1/7), ×2, 14 cm⁻¹, 3.2 km/s, 22 ps, 1.9%; branch 2 at q = (1/17, 1/17, 1/7), ×12, 25 cm⁻¹, 3.2 km/s, 3.6 ps, 1.5%; branch 1 at q = (1/17, 1/17, 1/7), ×12, 19 cm⁻¹, 2.2 km/s, 6.0 ps, 1.2%. The modes nearest Γ also stand for the longer waves that the mesh misses, so their shares, and those of the lowest frequencies, depend on the mesh. The four-phonon rates are sampled at random, so the lifetime and share of a mode that is scattered mostly that way can be far off.", "It would be 17% higher without four-phonon scattering, the same with one isotope of each element, and 2% lower by relaxation times, which treat every collision as resisting the flow. Tunnelling between modes gives 37% of it, or 0.31 W/(m K), which is left out of the shares of the heat above. Our own correction for the longest sound waves, which phono3py's mesh samples poorly, gives 5% of the conductivity. In grains of 100 nm, whose walls scatter every phonon, it is 0.80 W/(m K), or 95% as much. That includes 0.31 W/(m K) of tunnelling, which was calculated again with the walls' scattering added to the modes' widths. Of the heat in those grains, tunnelling aside, half is carried below 53 cm⁻¹ and nine tenths below 134, and the lowest three branches carry 53%. With tunnelling, the conductivity within such a grain is 0.89 W/(m K) along a, 0.89 along b and 0.61 along c. Tunnelling isn't calculated again for the mean values without four-phonon scattering and with one isotope of each element, but is held at 0.31 W/(m K).", "By the fitted force constants, the lowest optical mode at Γ is 52 cm⁻¹, moving the atoms mostly perpendicular to c, with 36% of its kinetic energy on Ge (29% on Ge1), 36% on Sn and 28% on Se (18% on Se2); and the lowest mode of the waves that double the cell, at A, is 32 cm⁻¹, moving the atoms mostly perpendicular to c, with 36% of its kinetic energy on Ge (34% on Ge1), 33% on Se (18% on Se3 and 14% on Se2) and 31% on Sn. Under 40 cm⁻¹ the fit can be off by tens of cm⁻¹, and can hide a weak instability. A mode can be low because its atoms are heavy, so these shares needn't show which atom is held most loosely.", "At 600 K its phonons are strongly damped. Heat then also shifts their frequencies, which is left out, and can change the value by a third or more.", "A separate calculation of its harmonic spectrum, by frozen waves, found no imaginary mode at its own wavevectors.", "The remaining notes are on the crystal's structure and ground state.", "In r²SCAN+rVV10, a gap as narrow as this crystal's is often half the real one, or less."]}, "run_times": {"this_property": ["Drawing of randomly displaced supercells: 1 s on 4 vCPUs (AMD EPYC).", "r²SCAN+rVV10 single point, 4 runs: from 16 s (18 atoms, 18 k-points) to 26 s (30 atoms, 8 k-points) on 4 vCPUs (AMD EPYC), summing to 84 s.", "r²SCAN+rVV10 single point, 186 runs: from 6 s (18 atoms, 32 k-points) to 26 s (30 atoms, 36 k-points) on 16 vCPUs (AMD EPYC), summing to 47 min.", "r²SCAN DFPT permittivity and Born charges with their ground state (6 atoms, 243 k-points, 1,125-point k-mesh for the density and further k-points of its own for the field's response): 2.0 min on 16 vCPUs (AMD EPYC).", "phono3py and FourPhonon, phonon Boltzmann transport with three-phonon scattering and randomly sampled four-phonon processes, after a fit of force constants to given forces (6 atoms, 2,023 three-phonon q-points): 3.4 min on 16 vCPUs (AMD EPYC).", "Together these used 14 vCPU-hours."]}}